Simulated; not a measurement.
{"formula": "SrAgSi", "space_group": "P-6m2", "property": "plasma frequency and Fermi velocity", "method": {"name": "r²SCAN", "program": "The DFT code and BoltzTraP2 26.3.1", "known_error": "In our tests on 28 metals, its plasma frequencies missed the measured ones by 13% in the median and were mostly too high, most of all in the magnets Fe and FeSn, at 1.7 and 2.6 times the measured."}, "notes": ["BoltzTraP2 interpolated the bands from 528 irreducible k-points. The sums over the Fermi surface are at 300 K, without spin–orbit coupling. The plasma frequency is Drude's, unscreened. All electrons are taken to have one mean free path λ, which isn't calculated. Correlations that make electrons heavier are left out."], "structure": {"cell": {"a": 4.376, "c": 4.541}, "sites": [["Sr", "1a", 0, 0, 0], ["Ag", "1d", "1/3", "2/3", 0.5], ["Si", "1f", "2/3", "1/3", 0.5]], "relaxed_in": "r²SCAN", "starting_structure": "a calculated one from the Alexandria database"}, "values": {"plasma_frequency_eV": 4.68, "rms_fermi_velocity_1e5_m_per_s": 6.05, "resistivity_times_mean_free_path_1e-16_ohm_m2": 15.2, "lowest_plasma_frequency_eV": 3.27, "highest_plasma_frequency_eV": 5.24, "resistivity_times_mean_free_path_along_best_axis_1e-16_ohm_m2": 13.7, "resistivity_times_mean_free_path_along_worst_axis_1e-16_ohm_m2": 19.6}, "ground_state": {"method": "r²SCAN", "program": "dft", "energy_above_hull_meV_per_atom": 97, "magnetic_order": "none"}, "notes_on_the_results": {"notes": ["The plasma frequency is 5.24 eV in the ab plane and 3.27 along c, with a root mean square of 4.68. On their own k-mesh, these sums have 0.57 states per eV and atom at the Fermi level.", "The resistivity times λ is 13.7 × 10⁻¹⁶ Ω m² in the ab plane and 19.6 along c, with a harmonic mean of 15.2."]}, "run_times": {"this_property": ["r²SCAN single point with band energies, 5 runs (3 atoms, 9×9×9 k-mesh): from 12 s (bands at 96 k-points) to 38 s (bands at 320 k-points) on 4 vCPUs (Intel Xeon), summing to 1.7 min.", "BoltzTraP2, band interpolation and Boltzmann transport, 3 runs (3 atoms, 4 bands): from 8 s (216 irreducible k-points) to 9 s (96 irreducible k-points) on 4 vCPUs (AMD EPYC), summing to 25 s.", "Together these used 8.5 vCPU-minutes."]}}